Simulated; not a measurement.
{"formula": "WSe2", "space_group": "P6_3/mmc", "property": "point defect", "of": {"defect": "Se on W's site"}, "method": {"name": "HSE06 supercell at one k-point, with the atoms relaxed from where r²SCAN+rVV10 left them after a search in PBEsol, and corrected for its size, with r²SCAN+rVV10's changes of energy in a larger supercell of 114 atoms", "program": "VASP 6.6.1, with our DFT code for the band gap and the permittivities, and pydefect 0.10.1 for the correction", "known_error": "This sort of defect wasn't checked systematically, but donors' levels deeper than 0.1 eV were 0.3 eV from measured ones on average, and anion vacancies' 0.5 eV; those tests had no larger supercell and no relaxation in the hybrid."}, "notes": ["Charges from +2 to −2 were calculated, in a supercell of 54 atoms whose images lie 9.9 Å apart. There, at one mean-value k-point, away from Γ, VASP relaxed 20 defect structures with PBEsol, and then, with r²SCAN+rVV10, the best at each charge that the defect held. A relaxation stops, often at its first step in the second functional, once it is predicted to gain under 4 meV more in the first or 8 meV in the second, and that gain is counted. One that runs out of steps may have up to 50 meV left. The size correction (after Kumagai and Oba) uses a static permittivity of 6.4 to 14.6 by axis.", "Only the nearest neighbours are listed, so longer bonds may be left out.", "The remaining notes are on the crystal's structure and ground state.", "The gap in r²SCAN+rVV10 is typically 20 to 30% too narrow, by our tests."], "structure": {"cell": {"a": 3.3, "c": 13.149}, "sites": [["W", "2c", "1/3", "2/3", 0.25], ["Se", "4f", "1/3", "2/3", 0.6233]], "relaxed_in": "r²SCAN+rVV10", "starting_structure": "a measured one from the Crystallography Open Database"}, "values": {"host_band_gap_eV": 1.52, "stable_charges": [0, -1], "transition_levels": [{"charges": "0/-1", "above_valence_band_eV": 0.89, "below_conduction_band_eV": 0.63}], "capture_of_a_carrier": {"charge_before": -1, "captures": "hole", "zero_phonon_line_eV": 0.89, "relaxation_energy_eV": 0.04, "mean_phonon_energy_meV": null, "huang_rhys_factor": null, "classical_barrier_to_nonradiative_capture_eV": null, "emission_peak_if_radiative_eV": 0.86, "emission_width_at_300_K_eV": 0.1}}, "ground_state": {"method": "r²SCAN+rVV10", "program": "our DFT code", "energy_above_hull_meV_per_atom": 0, "magnetic_order": "none"}, "notes_on_the_results": {"notes": ["VASP then relaxed the perfect cell and five of the defect's structures in HSE06, on the same lattice but without dispersion forces. The perfect cell's atoms moved by up to 0.02 Å, which gained 0.13 eV, and the defect's structures were given the same moves beforehand. The valence-band top is the perfect cell's highest level, moved by r²SCAN's step from its k-point to the true top. The gap of 1.52 eV is HSE06's by our DFT code on r²SCAN's structure, plus the 0.02 eV by which relaxing widened it at the cell's k-point. These values leave out spin–orbit coupling, which narrows the ground state's gap by 0.08 eV.", "With r²SCAN+rVV10, VASP also relaxed the states that are stable or nearly so in a larger supercell, of 114 atoms whose images lie 14.4 Å apart, and corrected them likewise. That changed their energies by +0.07 eV at +1, −0.01 eV at 0, −0.01 eV at −1 and +0.02 eV at −2. HSE06 wasn't run in that cell, and its energies at those charges are given the same changes.", "As the Fermi level rises through the gap, the defect's charge goes from 0 to −1. (0/−1) lies 0.89 eV above the valence-band top and 0.63 eV below the conduction-band bottom. No positive state was found to be stable in the gap (though the crossing (+1/0) lies only 0.06 eV inside the valence band).", "Counting from the valence-band top, the study from r²SCAN+rVV10's energies, in HSE06's gap of 1.50 eV on r²SCAN's structure, has (0/−1) at 0.85 eV; (−1/−2) at 1.46 eV.", "At a charge of 0, it has 4 Se at 2.50 Å and 2 W at 2.75 Å, where W had 6 Se at 2.52 Å, and lies 0.7 Å off the site. At a charge of −1, with one unpaired electron and 73% of the atoms' spin on two W, it has 4 Se at 2.50 Å and 2 W at 2.75 Å, where W had 6 Se at 2.52 Å, and lies 0.7 Å off the site.", "The defect's own relaxation in HSE06 gained 0.01 eV at +2, 0.02 eV at +1, 0.01 eV at 0, 0.01 eV at −1 and 0.01 eV at −2.", "At a charge of −1 the defect can capture a hole from the valence-band top, which frees 0.89 eV. The atoms then move, by 0.9 amu^½ Å in mass-weighted distance, and give 0.04 eV to phonons, so the emission peaks at 0.86 eV. They relax too little within the cell for the phonons' energy to be told from noise, but by a classical estimate the band is 0.10 eV wide at half its height at 300 K. As it came, that energy is 24 meV, for a Huang–Rhys factor of 1.5, which is only for information. The two states' parabolas cross 5.0 eV up, which is the classical barrier to capture without light. Any error in HSE06's gap passes into these energies. With so little relaxation the barrier can't be told from noise either. In our one test, HSE06 put the emission of C in GaN 0.6 eV too low."]}, "run_times": {"this_property": ["Our DFT code, r²SCAN single point, 2 runs (6 atoms): 4 s (363 k-points) and 6 s (98 k-points) on 4 vCPUs.", "Our DFT code, r²SCAN single point with band energies, 3 runs (6 atoms): from 4 s (98 k-points, bands at 27 k-points) to 15 s (243 k-points, bands at 4 k-points) on 4 vCPUs, summing to 28 s.", "Our DFT code, HSE06 single point with band energies (6 atoms, 128 k-points, bands at 3 k-points): 21 s on 16 vCPUs (AMD EPYC).", "Our DFT code, r²SCAN DFPT Γ-point phonons, permittivity and Born charges with their ground state (6 atoms, 128 k-points, 128-point k-mesh for the density and further k-points of its own for the field's response): 44 s on 4 vCPUs (AMD EPYC 9R45).", "pydefect, finite-size charge corrections, 25 runs: 2 to 3 s each on 4 vCPUs, summing to 58 s.", "Its runs, timed or not, include those on the perfect crystal, and the semilocal search for the defect's structures."]}}